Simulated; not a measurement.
{"formula": "Pt4GaSi3", "space_group": "Pm", "property": "optical response and colour of a metal", "method": {"name": "r²SCAN", "program": "dft", "known_error": "In our tests on 21 metals, its reflectance near 633 nm missed the measured one by 4 percentage points in the median, but by 19 to 28 in copper, TiN and AuAl₂, and in an earlier test by 38 in VN."}, "notes": ["The spectrum is that of independent particles, without local fields or spin–orbit coupling. The free electrons' damping isn't calculated, but taken as 0.1 eV. The transitions between bands are smeared by 0.1 eV, and their lifetimes, which would smooth peaks and dips, are left out.", "A reflectance is a flat surface's at normal incidence, and the colour is that of its mirror reflection in daylight. They and ε are means over polarisations. The film is free-standing and has that mean ε, and the sunlight is AM1.5G. The sphere is far smaller than the wavelength, and a value for a range is a mean over photon energy.", "The lowest plasmon is taken as the first energy at which ε₁ rises through zero with an ε₂ under 2, or under 5 if that zero is sharp. The strongest peak of energy loss can lie far higher. Over 8 eV ε₁ often grazes zero, so the plasmon can be many eV wide, and another zero could have counted. Its energy hasn't been tested against measurement."], "values": {"unscreened_plasma_energy_of_free_electrons_eV": 4.55, "least_unscreened_plasma_energy_over_polarisations_eV": 4.03, "polarisation_of_plasmon_and_onset": "in the direction in which the crystal conducts best", "lowest_plasmon_eV": 19.35, "interband_onset_eV": null, "reflectance_percent": {"450 nm": 48, "550 nm": 44, "633 nm": 44, "650 nm": 44}, "permittivity_at_633_nm": {"ε1": 11, "ε2": 16}, "interband_ε2": {"0.5 eV": 16, "0.75 eV": 7.3, "1 eV": 6.5, "1.25 eV": 8.8, "1.5 eV": 11, "2 eV": 15, "3 eV": 19, "5 eV": 11}, "colour_CIELAB": {"L*": 73, "a*": 1, "b*": -4, "C*": 4}, "sunlight_absorbed_by_an_opaque_piece_percent": 52, "daylight_through_a_10_nm_film_percent": 27, "width_of_hyperbolic_range_eV": 0.0, "absorption_of_a_small_sphere_in_water_um2_per_um3": {"400 to 700 nm": 9.6, "700 to 1350 nm": 6.5}, "mean_interband_ε2_from_800_to_2500_nm": 8.6}, "structure": {"cell": {"a": 5.606, "b": 3.587, "c": 6.056, "beta": 90.25}, "sites": [["Pt", "1a", 0, 0, 0], ["Pt", "1a", 0.493, 0, 0.9038], ["Pt", "1b", -0.0026, 0.5, 0.3766], ["Pt", "1b", 0.4831, 0.5, 0.5012], ["Ga", "1a", 0.8085, 0, 0.6094], ["Si", "1a", 0.3107, 0, 0.2795], ["Si", "1b", 0.1667, 0.5, 0.7717], ["Si", "1b", 0.6752, 0.5, 0.1169]], "relaxed_in": "r²SCAN", "starting_structure": "a guess, made by putting other elements into another crystal's structure, and relaxing or resizing it with learned potentials"}, "ground_state": {"method": "r²SCAN", "program": "dft", "energy_above_hull_meV_per_atom": 0, "magnetic_order": "none"}, "notes_on_the_results": {"notes": ["The free electrons' plasma energy is 4.55 eV (5.2 along b, 4.4 at 14° from a and 4.0 at 14° from c). The plasmon is given for light polarised in the direction in which the crystal conducts best. That polarisation's ε₁ first rises through zero at 1.31 eV, but with an ε₂ of 10 that is too damped to count as a plasmon. The lowest zero that is sharp, or has little loss, is the plasmon at 19.35 eV.", "Up to 8 eV, the mean ε₂ of the transitions between bands has a local peak of 19 at 2.9 eV. For light polarised in the direction in which the crystal conducts best, the ε₂ of the transitions between bands is already over 1 at 0.3 eV, the lowest energy that is looked at, so no onset is given. A clear window, in which it stays under 1 just above the plasmon, is looked for only where the plasmon lies under 5 eV.", "At 633 nm, depending on the polarisation, the reflectance runs from 42 to 46%, a contrast of 4 points.", "Between 0.5 and 5 eV, a small sphere of it in water absorbs with its most prominent peak at 0.91 eV, where its cross-section for each volume is 9.7 μm² per μm³ and ε is −3.8 + 6.4i for the polarisation that absorbs most. By 5 eV that cross-section has risen further, to 45. The sphere's plasmon needs ε₁ near −3.5 and a small ε₂.", "From 3.14 eV to 5.08 eV, ε₁ is negative for one polarisation and positive for another, and that is the widest of several such stretches. But to count as hyperbolic it has to be larger in size than ε₂ in both, and no such range is 0.05 eV wide. Within that stretch it comes nearest at 3.64 eV, where ε is −1.6 + 13i along b and 3.1 + 12i at 3° from c."]}, "run_times": {"this_property": ["r²SCAN single point with independent-particle optics (8 atoms, 480 k-points, 240-point k-mesh for the optics, 108 bands, k·p interpolation between the k-points): 93 s on 4 vCPUs (AMD EPYC)."]}}